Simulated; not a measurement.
{"formula": "RbSnVCl6", "space_group": "P312", "property": "orbital make-up of the electronic states", "method": {"name": "r²SCAN+U+rVV10 (U = 1 eV on V), with Löwdin's projections of the states", "program": "our DFT code", "known_error": "In our tests on eleven compounds of Cr to Ni, VASP's U, which acts on other orbitals than our DFT code's, gave the d states 1 to 9 points more of the valence edge, in one made the lowest empty state another band's, and moved the d states' centre up by up to 0.4 eV and the anion's p down by up to 0.6 in the five where those were compared, while another choice of orbitals often changes a share by 10 to 60% of itself."}, "notes": ["Our DFT code projects the states on free atoms' orbitals, made orthogonal by Löwdin's method, and our own script averages over energy, so counts and shares are approximate.", "A shell's centre is the mean energy of the middle 80% of its filled states, over all its element's atoms, and its marks are the means around their 10% and 90% points. Its count includes its share of the bonds, so a formally empty shell has one too.", "Energies are from the valence-band top, and states are counted down to −17 eV. A shell may have gaps between its marks, so its centre is a mean and needn't be a level. Weight in a distant band can pull a mark far out, and the centre too.", "The U lowers the filled states of the shell that it acts on and raises the empty ones, so these figures depend on its size.", "The shares of the highest filled and the lowest empty state are means over any states that are degenerate with them. Those within 0.3 eV can differ, since a flatter band nearby can outweigh that state.", "The rest of the states lies in shells that aren't named, such as most elements' outer s, or in no orbital, as between the atoms. Most metals' empty p shells aren't projected on, so their neighbours' counts and shares take in part of that weight.", "These states are calculated without spin–orbit coupling, which would split Rb 4p and Sn 5p.", "The remaining notes are on the crystal's structure and ground state.", "In our tests on five chlorides and bromides, the gap in r²SCAN with a U was up to 1.5 eV too narrow.", "r²SCAN+U+rVV10 can choose the wrong magnetic order, or give one to a crystal that really has none."], "caution": "The crystal's structure or ground state is in some doubt; see the notes after the results.", "structure": {"cell": {"a": 6.887, "c": 6.769}, "sites": [["Rb", "1a", 0, 0, 0], ["Sn", "1d", "1/3", "2/3", 0.5], ["V", "1f", "2/3", "1/3", 0.5], ["Cl", "6l", 0.3892, 0.0443, 0.7069]], "relaxed_in": "r²SCAN+U+rVV10 (U = 1 eV on V)", "starting_structure": "a calculated one from the Alexandria database"}, "values": {"filled_shells": {"Rb 4p": {"electrons_per_atom": 6.0, "centre_eV": -10.06, "lower_mark_eV": -10.1, "upper_mark_eV": -10.0}, "Sn 5s": {"electrons_per_atom": 1.9, "centre_eV": -4.83, "lower_mark_eV": -7.7, "upper_mark_eV": -0.4}, "Sn 5p": {"electrons_per_atom": 1.3, "centre_eV": null, "lower_mark_eV": null, "upper_mark_eV": -2.6}, "V 3d": {"electrons_per_atom": 3.4, "centre_eV": -2.48, "lower_mark_eV": -5.4, "upper_mark_eV": -0.7}, "Cl 3p": {"electrons_per_atom": 5.5, "centre_eV": -3.1, "lower_mark_eV": -4.5, "upper_mark_eV": -1.8}}, "shares_within_0.3_eV_of_the_valence_band_top_percent": {"Cl 3p": 51, "V 3d": 25, "Sn 5s": 23, "the rest": 2}, "shares_within_0.3_eV_of_the_conduction_band_bottom_percent": {"V 3d": 79, "Cl 3p": 16, "Sn 5s": 2, "Sn 5p": 1, "the rest": 2}, "shares_of_the_highest_filled_state_percent": {"Cl 3p": 53, "Sn 5s": 24, "V 3d": 21, "the rest": 2}, "shares_of_the_lowest_empty_state_percent": {"V 3d": 87, "Cl 3p": 11, "Sn 5p": 1, "the rest": 2}, "other_spins_edge_below_the_valence_band_top_eV": 0.48, "other_spins_edge_above_the_conduction_band_bottom_eV": 1.47, "top_and_bottom_have_opposite_spins": false}, "ground_state": {"method": "r²SCAN+U+rVV10", "program": "our DFT code", "energy_above_hull_meV_per_atom": 87, "magnetic_order": "ferromagnetic", "kind_of_order_is_decided_in_this_method": false}, "notes_on_the_results": {"notes": ["Part of Sn 5p lies far down, among the s bands, which pull its lower mark down to −15.4 eV, and can pull its centre too, which comes out at −5.64 eV, so neither is given as a value.", "The highest energy at which Rb 4p holds most of the states is −10.00 eV, and the next band begins 3.10 eV above that.", "The remaining notes are on the crystal's structure and ground state.", "The magnetic order is undecided, since the lowest states are too close to rank with confidence.", "The electrons with a U may settle in several states, and this is the lowest that a search found in this cell."]}, "run_times": {"this_property": ["Our DFT code, r²SCAN+U+rVV10 single point with density of states (9 atoms, 5×5×5 k-mesh, 800-point k-mesh for the density of states, spin-polarised): 64 s on 16 vCPUs (Intel Xeon)."]}}